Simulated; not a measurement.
{"material": "amorphous C₃₈B₃₄Si₂₈ at 2.035 g/cm³", "family": "covalent amorphous films", "design": {"base": "Si", "second": "C", "second_percent": 38, "third": "B", "third_percent": 34, "fourth": null, "fourth_percent": 0, "packing": 78}, "nominal_atomic_percent": {"B": 34.0, "C": 38.0, "Si": 28.0}, "method": "One cell of this glass, which learned potentials quenched from the melt and DFT then relaxed. One cell's values scatter about the glass's. Springs hindered gas molecules from forming while it was hot, and where there is Si they also hinder any O from bonding to C or H. The density is an input. So fast a quench leaves far more dangling bonds than a real film has, and the composition may really crystallise or unmix. VASP then calculated the cells in r²SCAN+rVV10 at one k-point, without spin. A cell counts as relaxed if no force is over 0.15 eV/Å. A learned potential proposes how the ions follow a strain or a field, and directions in which it slides are pinned. That can leave one cell's modulus a fifth too high. The moduli are Voigt's averages, an upper bound. Neighbours are counted within 0.4 Å of the sum of their covalent radii but not across four-membered rings, and their means are over the atoms other than hydrogen. The mean bond length averages each kind of bond's median, and leaves out bonds to hydrogen. The formation energy is from the elements' crystals and molecules, whose runs had their own cutoff and k-meshes, with no correction. The electrons' responses are plain r²SCAN's. The spectrum is of independent electrons on a finer mesh, with the empty bands raised by HSE06's shift. The index is at 633 nm, from ε∞ in a finite field, with that spectrum's dispersion. A defect's absorption can pull a cell's index below √ε∞.", "check_against_measurements": {"summary": "Against measurements on deposited films, at their measured densities, this method's mean error, and its root-mean-square error in a change, were: Young's modulus 15% high and 31% (9 cases, and 4 with no value); index 31% high and 76% (10 cases, and 7 with no value); dielectric constant κ 4% low and 23% (13 cases, and 1 with no value). Over amorphous materials of all sorts, they were 1% high and 2% for 50 bond lengths, and 1% high and 13% for 53 coordination numbers. The index did no better than predicting no change. No formation energy or thermal conductivity was compared.", "properties": {"Young's modulus": {"bar": "missed, with an error in a change of 31%, against a bar of 22% and 143% for predicting no change", "least_change_taken_as_resolved": "37%"}, "dielectric constant κ": {"bar": "missed, with an error in a change of 23%, against a bar of 15% and 40% for predicting no change", "least_change_taken_as_resolved": "27%"}, "mean bond length": {"bar": "missed, with an error in a change of 2.7% among films, against a bar of 2% and 22% for predicting no change", "least_change_taken_as_resolved": "4%"}, "mean coordination number": {"bar": "missed, with an error in a change of 13% (15% among films), against a bar of 10% and 69% for predicting no change", "least_change_taken_as_resolved": "17%"}}, "failed": {"refractive index": "an error in a change of 76%, against a bar of 3.5% and 18% for predicting no change"}}, "atoms_in_the_cell": {"B": 34, "C": 38, "Si": 28}, "density_g_per_cm3": 2.035, "youngs_modulus_gpa": 155.443, "mean_coordination": 3.8, "mean_bond_length_angstrom": 1.834, "formation_energy_ev_per_atom": 0.367, "pressure_gpa": -5.65, "bulk_modulus_gpa": 95.046, "shear_modulus_gpa": 63.321, "hse06_gap_between_levels_at_gamma_ev": 0.608, "failures": ["It gave no response to a field. Its ε∞ was very uneven or far too large, as a level in the gap can make it, and is left out."], "structure_from_the_learned_potential": {"cubic_cell_side_angstrom": 10.953, "positions_angstrom": {"B": [[3.91, 9.101, 2.553], [5.166, 5.036, 6.394], [7.524, 7.583, 7.354], [6.587, 10.528, 5.018], [3.276, 5.587, 1.951], [0.341, 6.588, 8.165], [2.764, 0.062, 4.094], [7.36, 5.816, 5.199], [7.543, 4.338, 10.574], [4.457, 5.3, 8.128], [5.178, 6.981, 2.233], [0.931, 6.02, 4.36], [2.798, 1.841, 4.085], [3.74, 1.759, 0.299], [10.221, 10.107, 5.123], [9.387, 6.028, 9.999], [0.795, 5.569, 2.58], [9.616, 5.284, 3.865], [7.898, 6.724, 2.778], [9.051, 5.622, 1.452], [6.105, 8.504, 1.054], [2.117, 4.427, 3.178], [4.71, 1.736, 5.347], [6.928, 2.585, 3.915], [3.96, 1.875, 9.508], [8.889, 7.399, 1.508], [10.859, 1.762, 5.584], [1.072, 10.422, 2.757], [9.905, 8.656, 3.863], [7.369, 8.455, 3.257], [3.184, 6.749, 3.872], [2.658, 6.191, 9.279], [5.674, 3.529, 8.892], [5.009, 5.469, 10.687]], "C": [[5.549, 4.493, 2.152], [4.269, 7.705, 3.323], [1.835, 5.687, 1.48], [0.108, 9.699, 3.823], [4.365, 8.058, 6.582], [0.62, 0.75, 2.022], [10.613, 5.486, 5.103], [2.576, 9.824, 3.057], [10.815, 5.801, 9.488], [3.341, 5.216, 3.561], [2.071, 2.851, 3.075], [3.632, 5.154, 6.773], [6.856, 7.335, 8.707], [5.937, 4.112, 10.363], [1.84, 6.765, 8.105], [8.102, 6.308, 6.564], [4.867, 9.387, 1.322], [9.651, 8.644, 5.477], [6.702, 8.944, 4.629], [5.172, 2.094, 8.658], [8.841, 8.195, 2.833], [2.437, 10.376, 5.584], [8.869, 7.116, 0.031], [8.322, 4.303, 0.992], [5.319, 0.276, 5.824], [3.169, 2.221, 5.584], [8.45, 4.876, 9.356], [10.267, 5.188, 2.412], [8.083, 5.513, 3.844], [5.568, 2.735, 4.504], [4.773, 5.653, 1.348], [5.803, 5.759, 5.148], [4.216, 6.179, 9.416], [5.842, 4.591, 7.731], [9.671, 0.649, 5.571], [1.983, 7.13, 4.831], [0.688, 3.348, 0.335], [6.611, 7.511, 2.223]], "Si": [[7.944, 9.014, 6.089], [8.108, 0.364, 6.636], [10.121, 4.271, 8.523], [5.024, 7.751, 8.451], [4.419, 10.733, 0.167], [2.813, 6.862, 6.554], [9.994, 6.819, 6.386], [0.448, 2.712, 9.614], [9.767, 1.316, 2.164], [8.166, 0.947, 4.194], [5.91, 0.74, 7.641], [10.053, 3.563, 1.407], [1.326, 5.269, 10.637], [7.352, 5.558, 8.095], [5.12, 3.202, 0.82], [1.7, 8.986, 4.515], [7.336, 4.15, 2.628], [4.008, 9.966, 6.495], [0.555, 1.921, 3.664], [2.514, 3.674, 6.589], [2.218, 1.965, 8.423], [7.295, 7.848, 10.439], [1.854, 2.129, 1.317], [5.322, 7.659, 4.963], [4.982, 4.454, 3.952], [1.796, 1.053, 6.278], [4.719, 10.03, 8.912], [0.059, 3.866, 6.201]]}}, "structure_relaxed_by_dft": {"cubic_cell_side_angstrom": 10.953, "positions_angstrom": {"B": [[3.889, 9.094, 2.567], [5.174, 5.024, 6.352], [7.506, 7.569, 7.327], [6.586, 10.499, 4.996], [3.266, 5.555, 1.947], [0.329, 6.553, 8.163], [2.766, 0.068, 4.122], [7.373, 5.835, 5.17], [7.545, 4.354, 10.565], [4.436, 5.289, 8.084], [5.177, 6.961, 2.243], [0.942, 5.953, 4.41], [2.809, 1.85, 4.121], [3.716, 1.786, 0.326], [10.223, 10.047, 5.143], [9.387, 6.004, 9.978], [0.806, 5.533, 2.544], [9.619, 5.31, 3.834], [7.907, 6.748, 2.74], [9.037, 5.694, 1.412], [6.107, 8.544, 1.086], [2.089, 4.431, 3.273], [4.752, 1.737, 5.377], [6.954, 2.607, 3.905], [3.97, 1.856, 9.518], [8.951, 7.448, 1.509], [10.85, 1.741, 5.603], [1.067, 10.416, 2.774], [9.9, 8.675, 3.885], [7.38, 8.45, 3.25], [3.164, 6.741, 3.859], [2.646, 6.194, 9.272], [5.672, 3.555, 8.849], [5.004, 5.481, 10.655]], "C": [[5.565, 4.488, 2.138], [4.24, 7.688, 3.293], [1.834, 5.66, 1.452], [0.109, 9.688, 3.829], [4.364, 8.068, 6.583], [0.638, 0.737, 2.043], [10.589, 5.446, 5.092], [2.558, 9.809, 3.084], [10.818, 5.773, 9.496], [3.334, 5.22, 3.55], [2.043, 2.869, 3.147], [3.644, 5.183, 6.738], [6.852, 7.325, 8.704], [5.946, 4.125, 10.326], [1.818, 6.784, 8.116], [8.079, 6.295, 6.542], [4.856, 9.432, 1.345], [9.652, 8.611, 5.498], [6.677, 8.936, 4.593], [5.175, 2.081, 8.665], [8.85, 8.253, 2.819], [2.455, 10.346, 5.603], [8.88, 7.08, 0.043], [8.322, 4.332, 0.984], [5.342, 0.25, 5.831], [3.2, 2.201, 5.633], [8.432, 4.856, 9.327], [10.272, 5.238, 2.392], [8.094, 5.552, 3.816], [5.586, 2.746, 4.543], [4.757, 5.645, 1.306], [5.814, 5.77, 5.134], [4.221, 6.172, 9.372], [5.825, 4.566, 7.679], [9.655, 0.628, 5.594], [1.961, 7.104, 4.843], [0.68, 3.335, 0.378], [6.607, 7.495, 2.185]], "Si": [[7.919, 8.982, 6.046], [8.108, 0.296, 6.616], [10.062, 4.258, 8.513], [5.025, 7.74, 8.44], [4.459, 10.801, 0.214], [2.796, 6.878, 6.566], [9.965, 6.782, 6.369], [0.444, 2.772, 9.637], [9.774, 1.34, 2.182], [8.174, 0.987, 4.179], [5.937, 0.701, 7.651], [10.035, 3.603, 1.408], [1.342, 5.285, 10.627], [7.323, 5.576, 8.092], [5.107, 3.249, 0.818], [1.695, 8.959, 4.543], [7.351, 4.173, 2.628], [4.019, 9.958, 6.513], [0.574, 1.853, 3.69], [2.523, 3.696, 6.609], [2.238, 2.055, 8.426], [7.345, 7.914, 10.417], [1.843, 2.138, 1.363], [5.296, 7.641, 4.946], [4.977, 4.453, 3.939], [1.83, 1.024, 6.264], [4.719, 10.026, 8.941], [0.061, 3.853, 6.198]]}}, "run_times": ["melt and quenches on learned NEPs in LAMMPS, and an anneal on PET-MAD-S 1.6, 6 runs (100 atoms): 2,612 to 4,372 s each on 4 vCPUs (AMD EPYC, Intel Xeon).", "r²SCAN+rVV10 relaxation in VASP, 6 runs (100 atoms): 511 to 1,125 s each on 16 vCPUs (AMD EPYC, Intel Xeon).", "r²SCAN response to a field in VASP, 4 runs (100 atoms): 898 to 2,786 s each on 16 vCPUs (AMD EPYC, Intel Xeon).", "a step, with no result: 5,563 s on 16 vCPUs (Intel Xeon).", "r²SCAN+rVV10 force constants in VASP, 4 runs (100 atoms): 370 to 1,082 s each on 16 vCPUs (AMD EPYC, Intel Xeon).", "r²SCAN+rVV10 elastic constants in VASP, 6 runs (100 atoms): 654 to 1,457 s each on 16 vCPUs (AMD EPYC, Intel Xeon).", "HSE06 levels in VASP, 4 runs (100 atoms): 70 to 105 s each on 16 vCPUs (AMD EPYC, Intel Xeon).", "r²SCAN optical spectrum in VASP, 4 runs (100 atoms): 336 to 419 s each on 16 vCPUs (AMD EPYC, Intel Xeon)."]}